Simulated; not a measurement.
{"formula": "Ca3PbTe4", "space_group": "Cmmm", "property": "relaxed structure and formation energy", "method": {"name": "r²SCAN+rVV10", "program": "dft"}, "notes": ["A learned potential took the relaxation's first steps, and DFT finished it. No distortion of lower symmetry was looked for, except any that an order of spins or orbitals brings, so the crystal may be unstable against one.", "The values with spin–orbit coupling rest on a further run, with no atom moved. All the others leave it out. In our tests on four compounds of Pb, formation energies lay 0.12 eV per atom below measured enthalpies on average without the coupling, and 0.03 below with it.", "The hull is built from a list of measured and predicted phases of these elements, in the same method. Most of those were relaxed by a learned potential and then loosely by DFT, which in a few left the potential's cell as it was.", "Without spin–orbit coupling, which lowers free atoms of Tl, Pb, Bi and Po, the cohesive energy is too high.", "A label such as Ca1 counts that element's sites, in the structure's order.", "The formation energy is relative to fcc Ca, fcc Pb and trigonal Te.", "Our list of phases has no other structure of this formula, so none was compared.", "The gap in r²SCAN+rVV10 is typically 20 to 30% too narrow, by our tests.", "With spin–orbit coupling a gap in r²SCAN+rVV10 is usually too narrow, so it needn't be nearer the real one than the gap without."], "structure": {"cell": {"a": 9.059, "b": 12.796, "c": 4.516}, "sites": [["Ca", "2a", 0, 0, 0], ["Ca", "4f", 0.25, 0.25, 0.5], ["Pb", "2b", 0.5, 0, 0], ["Te", "4h", 0.2447, 0, 0.5], ["Te", "4i", 0, 0.2476, 0]], "relaxed_in": "r²SCAN+rVV10", "before_relaxation": {"source": "a calculated one from the Alexandria database", "space_group": "Cmmm", "cell": {"a": 9.13, "b": 12.906, "c": 4.55}, "sites": [["Ca", "2a", 0, 0, 0], ["Ca", "4f", 0.25, 0.25, 0.5], ["Pb", "2b", 0.5, 0, 0], ["Te", "4h", 0.2438, 0, 0.5], ["Te", "4i", 0, 0.2473, 0]]}}, "values": {"formation_energy_eV_per_atom": -1.551, "energy_above_hull_meV_per_atom": 16, "cohesive_energy_eV_per_atom": 4.02, "band_gap_eV": 2.31, "gap_is_direct": false, "least_direct_gap_eV": 2.39, "density_g_per_cm3": 5.32, "volume_Å3_per_atom": 32.71, "magnetic_order": "none", "formation_energy_with_spin_orbit_eV_per_atom": -1.518, "band_gap_with_spin_orbit_eV": 1.93, "least_direct_gap_with_spin_orbit_eV": 1.99, "dimensions_of_bonding": 3, "is_polar": false, "nearest_neighbours_Å": {"Ca–Te": 3.16, "Pb–Te": 3.23}, "neighbours": {"Ca1": "6 Te (4 at 3.16 and 2 at 3.17 Å) [CaTe₆ octahedron]", "Ca2": "6 Te at 3.20 Å [CaTe₆ octahedron]", "Pb": "6 Te at 3.23 Å [PbTe₆ octahedron]", "Te1": "4 Ca (2 at 3.16 and 2 at 3.20 Å) and 2 Pb at 3.23 Å", "Te2": "5 Ca (1 at 3.17 and 4 at 3.20 Å) and 1 Pb at 3.23 Å"}, "lowest_mixture_of_other_formulas": [{"formula": "CaTe", "space_group": "Fm-3m", "share_of_atoms": 0.75, "formation_energy_eV_per_atom": -1.927, "structure_is_from": "the Materials Project"}, {"formula": "PbTe", "space_group": "Fm-3m", "share_of_atoms": 0.25, "formation_energy_eV_per_atom": -0.489, "structure_is_from": "the Materials Project"}], "energy_above_that_mixture_meV_per_atom": 16}, "notes_on_the_results": {"notes": ["Through its 6 Te, Ca1 shares edges with 10 Ca and 2 Pb, and corners with 6 Pb. Through its 6 Te, Ca2 shares edges with 8 Ca and 4 Pb, and corners with 6 Ca (Ca–Te–Ca 178 to 179°). Through its 6 Te, Pb shares edges with 10 Ca and 2 Pb, and corners with 6 Ca.", "The relaxed crystal is itself among the listed phases, one from Alexandria.", "No moments survive from a start with parallel spins.", "The band gap is indirect, from a point near k = (0.5, 0, 0) to Γ. The least direct gap lies at Γ. Here k is in the reciprocal axes of the conventional cell."], "on_the_method": {"known_error": "On compounds with a large volume per atom in our tests, it missed measured formation enthalpies by 0.06 eV per atom and volumes by 1.7% on average. Its competing phases and elements may have used any of our builds. Put on one zero, their energies agreed within 0.13 meV per atom in nine of ten, but about one magnetic run in fifty ended in another state."}}, "run_times": {"relaxation_and_ground_state": ["The learned potential PET-MAD, first guess at the structure, which DFT may not use (8 atoms): 13 s on 4 vCPUs (AMD EPYC).", "r²SCAN+rVV10 single point, 3 runs (8 atoms): from 7 s (32 k-points) to 17 s (128 k-points) on 4 vCPUs (Intel Xeon), summing to 35 s.", "r²SCAN+rVV10 relaxation (8 atoms, 32 k-points, 5 steps): 18 s on 4 vCPUs (Intel Xeon).", "r²SCAN+rVV10 single point with band energies, 2 runs (8 atoms, 32 k-points): 14 s (bands at 15 k-points) and 20 s (bands at 63 k-points) on 4 vCPUs (Intel Xeon).", "r²SCAN+rVV10+SOC single point with band energies, 2 runs (8 atoms, 32 k-points): 7 s (with a search for the band edges over many further k-points) and 10 s (bands at 9 k-points) on 16 vCPUs.", "Together these used 11 vCPU-minutes."]}}